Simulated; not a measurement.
{"formula": "FeSc2S4", "space_group": "Fd-3m", "property": "lattice thermal conductivity", "of": {"temperature_K": 300}, "method": {"name": "harmonic phonons by finite displacements in r²SCAN", "program": "The DFT code for the forces and phonopy 4.13 for the interpolation, with our own scripts for the force constants and sums"}, "notes": ["Its magnetic state has less symmetry than its space group, as has any distortion that comes with it, which can split modes, and where it makes two kinds of one named point, the softer is listed.", "The remaining notes are on the crystal's structure and ground state.", "r²SCAN can choose the wrong magnetic order, or give one to a crystal that really has none."], "caution": "Some of these results are doubtful; see the notes after them.", "structure": {"origin_choice": 2, "cell": {"a": 10.501}, "sites": [["Fe", "8a", 0.125, 0.125, 0.125], ["Sc", "16d", 0.5, 0.5, 0.5], ["S", "32e", 0.2544, 0.2544, 0.2544]], "relaxed_in": "r²SCAN", "starting_structure": "a measured one from the Crystallography Open Database"}, "values": {"conductivity_W_per_m_K": null}, "ground_state": {"method": "r²SCAN", "program": "dft", "energy_above_hull_meV_per_atom": 29, "magnetic_order": "antiferromagnetic"}, "notes_on_the_results": {"notes": ["No conductivity was calculated, since the Boltzmann equation needs every phonon to be real.", "Harmonic force constants are symmetric, but those from this crystal's frozen waves depart from that by up to 2 eV/Å², where under 0.01 is usual. So the waves' forces are unsound, perhaps because the electrons didn't keep one state as the atoms moved, and they don't show whether the crystal would distort. None of the spectrum's numbers counts as a value.", "With so small a gap the electrons are smeared by 0.15 eV, as a metal's are, which can put some of them across it.", "There are imaginary modes at 5 of the 5 wavevectors that were calculated. The lowest calculated mode is 300i cm⁻¹ at X. It has 92% of its kinetic energy on S, and moves the atoms mostly across the wavevector. S moves furthest.", "In a magnet with a gap, an imaginary mode of over half the spectrum's highest frequency may mean that the electrons' calculated state is itself unstable, or nearly so, to another order of charges or orbitals. Its size may then be far off, and it needn't show that the real crystal distorts.", "The remaining notes are on the crystal's structure and ground state.", "In its magnetic order, a distortion strains the crystal by up to 0.5% and shifts atoms by up to 0.02 Å, which is averaged out in the structure that is given.", "Calculated moments can open a gap as narrow as this crystal's in one that is really a metal, as r²SCAN's do in TaSe₂, though a real gap may also be wider."], "on_the_method": {"known_error": "This calculation's forces are unsound, so the errors that the method had in our tests don't apply to it."}}, "run_times": {"this_property": ["r²SCAN single point, 65 runs (spin-polarised): from 40 s (28 atoms, 64 k-points) to 6.3 min (56 atoms, 32 k-points) on 16 vCPUs (AMD EPYC), summing to 4.2 h.", "phonopy, phonon spectrum and thermal properties from given force constants (14 atoms): 3 s on 4 vCPUs (AMD EPYC).", "phonopy, phonon density of states from given force constants (14 atoms): 2 s on 4 vCPUs (AMD EPYC).", "Together these used 67 vCPU-hours."]}}